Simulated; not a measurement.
{"formula": "C6H2Br2N2O", "space_group": "P2_12_12_1", "property": "effective masses", "method": {"name": "r²SCAN+rVV10 without spin–orbit coupling or phonons, as the bare bands' conductivity masses, averaged over each edge's carriers at 300 K", "program": "The DFT code and BoltzTraP2 26.3.1"}, "notes": ["A carrier's mass is the harmonic mean over directions.", "The distance to the next band is the least at one k-point, among the states within 0.1 eV of the edge.", "A density-of-states mass gives the effective density of states at 300 K, and can lie under the conductivity mass where a band isn't parabolic.", "Values are capped at 50 mₑ. A heavier mass is only rough, and the interpolation's noise can make it far too light.", "Coordinates of k are in the reciprocal axes of the conventional cell.", "The remaining notes are on the crystal's structure and ground state.", "In a crystal of molecules, the gap in r²SCAN+rVV10 was typically 35 to 45% narrower than by G₀W₀ in our tests."], "structure": {"cell": {"a": 4.043, "b": 6.537, "c": 26.972}, "sites": [["C", "4a", 0.0907, 0.1907, 0.1439], ["C", "4a", 0.0696, 0.0656, 0.3977], ["C", "4a", 0.1272, 0.4286, 0.0743], ["C", "4a", 0.1043, 0.8178, 0.3284], ["C", "4a", 0.2029, 0.2443, 0.0955], ["C", "4a", 0.1889, 0.0091, 0.3495], ["H", "4a", 0.1632, 0.0439, 0.1589], ["H", "4a", 0.1484, 0.8654, 0.5752], ["O", "4a", 0.133, 0.6952, 0.8684], ["N", "4a", 0.1254, 0.8414, 0.8323], ["N", "4a", 0.1803, 0.25, 0.4084], ["Br", "4a", 0.231, 0.2542, 0.766], ["Br", "4a", 0.2654, 0.5067, 0.0107]], "relaxed_in": "r²SCAN+rVV10", "starting_structure": "a measured one from the Crystallography Open Database"}, "values": {"electron_mass_mₑ": 4.9, "electron_masses_by_direction_mₑ": {"along a": 2.5, "along b": 4.9, "along c": "over 50"}, "electron_density_of_states_mass_mₑ": 5.5, "effective_density_of_conduction_states_at_300_K_per_cm3": 3.3e+20, "conduction_bottom_at": "zone-boundary point k = (0, 0.5, 0.5)", "distance_to_the_next_conduction_band_eV": 0.0, "hole_mass_mₑ": 13, "hole_masses_by_direction_mₑ": {"along c": 8.6, "along b": 11, "along a": 35}, "hole_density_of_states_mass_mₑ": 11, "effective_density_of_valence_states_at_300_K_per_cm3": 9.4e+20, "valence_top_at": "near k = (0.17, 0, 0)", "distance_to_the_next_valence_band_eV": 0.0}, "ground_state": {"method": "r²SCAN+rVV10", "program": "dft", "energy_above_hull_meV_per_atom": 489, "magnetic_order": "none"}, "notes_on_the_results": {"notes": ["Electrons, whose edge lies at the zone-boundary point k = (0, 0.5, 0.5): 2.49 mₑ along a, 4.92 along b and 350 along c, with a harmonic mean of 4.94. Their density-of-states mass, with all bands and valleys, is 5.52 mₑ. Two bands meet at the edge, to within 5 meV."], "on_the_method": {"known_error": "We have no test on crystals of molecules or on bands as narrow as its electrons' and holes', whose masses depend strongly on the functional, and whose real carriers often hop as small polarons."}}, "run_times": {"this_property": ["r²SCAN+rVV10 single point with band energies, 6 runs (52 atoms, 18 k-points): from 16 s (bands at 2 k-points) to 3.9 min (bands at 320 k-points) on 16 vCPUs (Intel Xeon), summing to 9.2 min.", "BoltzTraP2, band interpolation and Boltzmann transport (52 atoms, 8 bands, 151 irreducible k-points): 2 s on 4 vCPUs (AMD EPYC).", "Together these used 2.5 vCPU-hours."]}}